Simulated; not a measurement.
{"formula": "SrPt2", "space_group": "Fd-3m", "property": "phonon spectrum", "method": {"name": "harmonic phonons by finite displacements in r²SCAN", "program": "The DFT code for the forces and phonopy 4.13 for the interpolation, with our own scripts for the force constants and sums", "known_error": "In our tests on crystals that r²SCAN makes metals without moments, the entropy at 298 K was typically 2% from the measured one and at worst 13% too low (13 crystals), the highest optical frequency at Γ, without any longitudinal shift, typically 4% and at worst 14% (14), and the zone's boundary wasn't tested."}, "notes": ["The force constants are from frozen waves at 3 distinct wavevectors, on a superlattice that is at least 11 Å across.", "The electrons are smeared by 0.15 eV, which weakens any anomaly that comes from the Fermi surface.", "The sums over the modes are given whether or not the crystal survives to each temperature, and leave out anharmonicity, thermal expansion and the electrons' part.", "The k-points can move a metal's low modes far: in our tests a denser mesh raised one by half in one metal, and made a large imaginary one real in another.", "An instability that the Fermi surface causes between the calculated wavevectors could be missed, as could a weak one to a uniform strain.", "The Debye temperature is that of a Debye spectrum with the same mean frequency, and can lie far from the usual one, which rests on the sound waves.", "The dispersion's lines are in the reciprocal axes of the conventional cell, and run from Γ up to the wave that doubles the primitive cell. A point with * is interpolated, which is least sure for the lowest branches, and can make a real mode imaginary.", "The values leave out spin–orbit coupling."], "values": {"has_imaginary_modes": false, "highest_frequency_cm-1": 190, "optical_frequencies_at_gamma_cm-1": [85, 85, 85, 108, 108, 108, 119, 119, 150, 150, 150, 151, 151, 151, 190], "frequencies_at_zone_boundary_cm-1": {"L": [56, 56, 59, 59, 84, 95, 99, 99, 110, 114, 114, 131, 131, 140, 158, 160, 160, 177], "X": [68, 68, 73, 73, 91, 91, 93, 93, 97, 97, 127, 127, 131, 131, 162, 162, 163, 163]}, "dispersion_cm-1": {"(ζ, 0, 0)": {"ζ = 0": [0, 0, 0, 85, 85, 85, 108, 108, 108, 119, 119, 150, 150, 150, 151, 151, 151, 190], "ζ = 1/4*": [19, 19, 37, 84, 84, 84, 108, 108, 110, 115, 116, 142, 142, 150, 150, 157, 157, 188], "ζ = 1/2*": [38, 38, 70, 80, 80, 84, 106, 107, 107, 109, 114, 132, 132, 148, 150, 161, 161, 182], "ζ = 3/4*": [57, 57, 76, 76, 86, 90, 100, 100, 100, 100, 120, 128, 128, 141, 153, 162, 162, 173], "ζ = 1": [68, 68, 73, 73, 91, 91, 93, 93, 97, 97, 127, 127, 131, 131, 162, 162, 163, 163]}, "(ζ, ζ, 0)": {"ζ = 0": [0, 0, 0, 85, 85, 85, 108, 108, 108, 119, 119, 150, 150, 150, 151, 151, 151, 190], "ζ = 1/4*": [19, 28, 55, 82, 83, 84, 105, 106, 112, 113, 115, 137, 140, 148, 153, 157, 159, 186], "ζ = 1/2*": [42, 57, 77, 79, 82, 89, 91, 100, 103, 107, 117, 128, 140, 143, 153, 156, 163, 176], "ζ = 3/4*": [64, 74, 74, 76, 80, 87, 93, 95, 95, 100, 126, 127, 131, 141, 156, 160, 164, 166], "ζ = 1": [68, 68, 73, 73, 91, 91, 93, 93, 97, 97, 127, 127, 131, 131, 162, 162, 163, 163]}, "(ζ, ζ, ζ)": {"ζ = 0": [0, 0, 0, 85, 85, 85, 108, 108, 108, 119, 119, 150, 150, 150, 151, 151, 151, 190], "ζ = 1/8*": [13, 13, 35, 84, 84, 84, 107, 107, 110, 117, 117, 142, 146, 146, 154, 154, 157, 188], "ζ = 1/4*": [27, 27, 67, 80, 80, 84, 105, 105, 111, 113, 113, 137, 140, 140, 157, 157, 159, 184], "ζ = 3/8*": [42, 42, 71, 71, 84, 89, 101, 101, 109, 113, 113, 134, 134, 138, 158, 159, 159, 179], "ζ = 1/2": [56, 56, 59, 59, 84, 95, 99, 99, 110, 114, 114, 131, 131, 140, 158, 160, 160, 177]}}, "density_of_states": {"bin_width_cm-1": 10, "percent_of_modes": [0, 0, 1, 1, 2, 3, 5, 9, 10, 12, 10, 6, 6, 7, 6, 9, 8, 3, 1]}, "mean_frequency_cm-1": 111, "mean_frequency_by_element_cm-1": {"Sr": 126, "Pt": 104}, "debye_temperature_of_the_mean_frequency_K": 213, "widest_gap_cm-1": 0, "zero_point_energy_meV_per_atom": 20.7, "vibrational_free_energy_meV_per_atom": {"50 K": 20, "100 K": 13, "200 K": -13, "298 K": -52, "600 K": -215, "1000 K": -491}, "vibrational_entropy_J_per_K_mol_atoms": {"50 K": 6.3, "100 K": 17.6, "200 K": 32.9, "298 K": 42.5, "600 K": 59.7, "1000 K": 72.4}, "isochoric_heat_capacity_J_per_K_mol_atoms": {"50 K": 11.9, "100 K": 20.0, "200 K": 23.5, "298 K": 24.3, "600 K": 24.8, "1000 K": 24.9}, "isochoric_specific_heat_at_298_K_J_per_g_K": 0.153, "mean_on_site_force_constant_N_per_m": {"Sr": 87, "Pt": 140}, "rms_displacement_along_one_axis_at_298_K_Å": {"Sr": 0.092, "Pt": 0.081}, "rms_displacement_along_one_axis_at_0_K_Å": {"Sr": 0.041, "Pt": 0.031}}, "structure": {"origin_choice": 2, "cell": {"a": 7.821}, "sites": [["Sr", "8a", 0.125, 0.125, 0.125], ["Pt", "16d", 0.5, 0.5, 0.5]], "relaxed_in": "r²SCAN", "starting_structure": "a calculated one from the Materials Project"}, "ground_state": {"method": "r²SCAN", "program": "dft", "energy_above_hull_meV_per_atom": 0, "magnetic_order": "none"}, "notes_on_the_results": {"notes": ["The zone's boundary is listed only where a wave doubles the cell. The softest mode there has 98% of its kinetic energy on Pt, and moves the atoms mostly across the wavevector. Pt moves furthest.", "The spectrum has no gap wider than 6 cm⁻¹."]}, "run_times": {"this_property": ["r²SCAN single point (6 atoms, 10×10×10 k-mesh): 8 s on 4 vCPUs (AMD EPYC).", "r²SCAN single point, 7 runs: from 25 s (6 atoms, 10×10×10 k-mesh) to 44 s (12 atoms, 500 k-points) on 16 vCPUs (AMD EPYC), summing to 4.3 min.", "phonopy, phonon spectrum and thermal properties from given force constants (6 atoms): 1 s on 4 vCPUs (Intel Xeon).", "phonopy, phonon density of states from given force constants (6 atoms): 1 s on 4 vCPUs (Intel Xeon).", "phonopy, phonon dispersion from given force constants (6 atoms): 1 s on 4 vCPUs (Intel Xeon).", "Together these used 70 vCPU-minutes."]}}